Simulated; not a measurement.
{"formula": "FePS3", "space_group": "C2/m", "property": "the optical frequencies, with the atoms that move in each", "method": {"name": "lattice dynamics at Γ, starting from the crystal as relaxed in MS2", "program": "VASP 6.6.1", "run_in": "MS2", "as_run": ["VASP calculated the vibrations at Γ from displacements in MS2, for the relaxed crystal."], "in_general": "The harmonic frequencies at the zone centre of the primitive cell are calculated in the ground state's own method and magnetic order, for a metal or an insulator. They leave out the longitudinal shift, anharmonicity and the rest of the zone, so they can't show that a crystal is stable. Against 15 or more crystals' measurements, r²SCAN's and HSE06's highest frequency was typically 2 or 3% off, more if soft. Our DFT code gives the force constants, or VASP the forces on displaced atoms, from which our own scripts take them. The scripts impose the crystal's symmetry and the acoustic sum rule, and find the modes."}, "notes": ["VASP calculated the vibrations at Γ from displacements in MS2, for the relaxed crystal."], "values": {"lowest_optical_vibration_at_Γ_in_cm⁻¹": 158, "highest_vibration_at_Γ_without_the_longitudinal_shift_in_cm⁻¹": 625}, "structure": {"cell": {"a": 5.718, "b": 9.894, "c": 6.914, "beta": 107.08}, "sites": [["Fe", "4g", 0, 0.1666, 0], ["P", "4i", 0.4425, 0, 0.8404], ["S", "4i", 0.2246, 0, 0.2197], ["S", "8j", 0.2552, 0.3228, 0.219]], "relaxed_in": "MS2", "starting_structure": "a measured one from the Crystallography Open Database"}, "notes_on_the_results": {"notes": ["Optical vibrations at Γ in cm⁻¹, each with the element that has the largest share of its kinetic energy: 158 (56% Fe), 177 (80% S), 177 (80% S), 188 (56% P), 209 (97% S), 210 (96% S), 227 (65% S), 229 (65% S), 237 (47% S), 239 (47% S), 244 (59% S), 259 (100% S), 277 (100% S), 284 (53% S), 287 (53% Fe), 288 (60% Fe), 311 (70% S), 311 (75% S), 328 (62% S), 329 (61% S), 374 (92% S), 428 (71% S), 538 (60% P), 540 (59% P), 561 (57% P), 563 (57% P), 625 (92% P). In a polar crystal these are the transverse frequencies.", "Each element's frequency in cm⁻¹, if one of its atoms moved in every primitive cell, all in step, with the other atoms held, as a root mean square over sites and directions: Fe 245, P 451 and S 301. The root mean square of all the frequencies at Γ, with the three acoustic ones as zero, is 327 cm⁻¹."]}, "run_times": {"this_calculation": ["VASP, MS2 forces in one displaced cell for Γ phonons, 20 runs (10 atoms, 100 k-points): 2.5 to 8.1 min each on 16 vCPUs (AMD EPYC), summing to 1.7 h."]}}